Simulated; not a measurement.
{"formula": "Na3Cr2PuS6", "space_group": "C2/m", "property": "band gap", "method": {"name": "HSE06, without phonons or spin–orbit coupling", "program": "dft", "known_error": "We have no test on such magnets, and in our tests on four magnetic dioxides of actinides HSE06 missed the measured gap by 0.3 eV on average."}, "notes": ["The least direct gap is taken within one spin.", "HSE06's band edges were sought on its k-mesh, at points where the ground state's bands lie at or near their edges, and where its own levels pointed to a narrower gap. So a place that symmetry doesn't fix is usually taken from those bands, and is only rough.", "HSE06 can open a false gap in a magnetic chalcogenide, pnictide or intermetallic compound of V, Cr, Fe, Co or Ni that is really a metal, or make a real gap far too wide: in one of our tests three times the measured one.", "HSE06 with spin–orbit coupling isn't set up here for magnets.", "Spin–orbit coupling, which is left out, splits a partly filled f shell, and may change this gap markedly.", "Coordinates of k are in the reciprocal axes of the conventional cell.", "The remaining notes are on the crystal's structure and ground state.", "A partly filled 5f shell has several states in r²SCAN, and a calculation can end in one that is up to 0.1 eV per atom above the lowest, with another gap and another ranking of the magnetic orders.", "r²SCAN puts the filled 5f levels of plutonium too high and the empty ones too low, so the real gap may be much wider than r²SCAN's.", "The ground state's two gaps alone don't show whether spin–orbit coupling has inverted the bands.", "r²SCAN can choose the wrong magnetic order, or give one to a crystal that really has none."], "caution": "The crystal's structure or ground state is in some doubt; see the notes after the results.", "structure": {"cell": {"a": 6.419, "b": 11.173, "c": 6.971, "beta": 108.49}, "sites": [["Na", "2a", 0, 0, 0], ["Na", "4g", 0, 0.339, 0], ["Cr", "4h", 0, 0.1672, 0.5], ["Pu", "2d", 0, 0.5, 0.5], ["S", "4i", 0.2066, 0, 0.7149], ["S", "8j", 0.2465, 0.1827, 0.2897]], "relaxed_in": "r²SCAN", "starting_structure": "a calculated one from the Alexandria database"}, "values": {"band_gap_eV": 1.6, "gap_type": "indirect", "valence_top_at": "Γ", "conduction_bottom_at": "near k = (0.07, 1, 0.43)", "least_direct_gap_eV": 1.85, "least_direct_gap_at": "near k = (0.07, 1, 0.43)", "band_gap_with_spin_orbit_eV": null}, "ground_state": {"method": "r²SCAN", "program": "dft", "energy_above_hull_meV_per_atom": 44, "band_gap_eV": 0.36, "band_gap_with_spin_orbit_eV": 0.21, "magnetic_order": "ferromagnetic", "kind_of_order_is_decided_in_this_method": false}, "notes_on_the_results": {"notes": ["Both edges belong to the majority spin.", "The remaining notes are on the crystal's structure and ground state.", "The ground state's moments on plutonium are the spins alone, without the orbital moments that spin–orbit coupling brings. The real moments on plutonium, and their order, may be quite different, or they may vanish.", "The magnetic order is undecided, since the lowest states are too close to rank with confidence.", "The gap depends on the order: in r²SCAN and on the same k-points, another state, with opposed spins and no net moment, has a gap that is 0.16 eV wider."]}, "run_times": {"this_property": ["HSE06 single point with band energies, 2 runs (12 atoms, 36 k-points, bands at 6 k-points, spin-polarised): 2.9 to 4.4 min each on 16 vCPUs.", "PBEsol+U single point, 3 runs (12 atoms, 18 k-points, spin-polarised): 15 to 23 s each on 4 vCPUs, summing to 58 s.", "PBEsol+U search for the lowest filling of the orbitals (12 atoms, 18 k-points, spin-polarised, light settings): 88 s on 4 vCPUs (Intel Xeon).", "Together these used 2.1 vCPU-hours."]}}